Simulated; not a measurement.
{"formula": "RbCu2SbBr6", "space_group": "R-3", "property": "electric field gradients and quadrupole couplings", "method": {"name": "r²SCAN+rVV10", "program": "dft", "known_error": "In our tests on 74 crystals, 83 quadrupole couplings of various elements lay typically 10% from the measured ones, and within 25% four times in five, though small ones can be far off."}, "notes": ["The gradients are for atoms at rest. Vzz is the tensor's principal value of largest size. A coupling is the size of eQVzz/h, for the isotope's tabulated quadrupole moment Q (Stone, IAEA, INDC(NDS)-0833, 2021).", "Spin–orbit coupling is left out, which can move the gradients at and beside Sb. In our tests it moved some heavy elements' by next to nothing, and Bi's in Bi₂Se₃ by over half.", "The remaining notes are on the crystal's structure and ground state.", "r²SCAN binds monovalent Cu in halides too weakly against divalent Cu and the metal, by 0.3 to 0.5 eV for each Cu atom in our tests against measurement. So it makes the real CuCl, CuBr and CuI unstable, and halides with less Cu too stable.", "r²SCAN+rVV10 puts Cu's and Ag's filled d levels too high, so such a compound's gap is typically 1 to 2 eV too narrow, and can close.", "With spin–orbit coupling a gap in r²SCAN+rVV10 is usually too narrow, so it needn't be nearer the real one than the gap without."], "caution": "Some of these results are doubtful; see the notes after them.", "values": {"sites": {"Rb": {"Vzz_1e21_V_per_m2": -2.72, "asymmetry": 0.0, "isotope": "87Rb", "quadrupole_coupling_size_MHz": 8.79, "highest_NQR_line_MHz": 4.39}, "Cu": {"Vzz_1e21_V_per_m2": 8.88, "asymmetry": 0.0, "Vzz_axis": "along c", "isotope": "63Cu", "quadrupole_coupling_size_MHz": 47.3, "highest_NQR_line_MHz": 23.6}, "Sb": {"Vzz_1e21_V_per_m2": -1.35, "asymmetry": 0.0, "isotope": "121Sb", "quadrupole_coupling_size_MHz": 17.7, "highest_NQR_line_MHz": 5.3}, "Br": {"Vzz_1e21_V_per_m2": 22.0, "asymmetry": 0.95, "isotope": "79Br", "quadrupole_coupling_size_MHz": 164, "highest_NQR_line_MHz": 93.4}}}, "structure": {"cell": {"a": 7.096, "c": 23.496}, "sites": [["Rb", "3a", 0, 0, 0], ["Cu", "6c", 0, 0, 0.2258], ["Sb", "3b", 0, 0, 0.5], ["Br", "18f", 0.0013, 0.3452, 0.0982]], "relaxed_in": "r²SCAN+rVV10", "starting_structure": "a calculated one from the Alexandria database"}, "ground_state": {"method": "r²SCAN+rVV10", "program": "dft", "energy_above_hull_meV_per_atom": 89, "magnetic_order": "none"}, "notes_on_the_results": {"notes": ["By Löwdin's projections, Cu's d orbitals hold 9.87 electrons, and dxy + dx²−y² − (dxz + dyz)/2 − dz² is −0.02, with z along the axis of Vzz. These counts move charge from anions to cations, so they compare only between sites with like neighbours, and to about 0.03 electron. A positive imbalance makes Vzz more positive, but uneven p orbitals, which aren't counted, often outweigh it.", "Where the asymmetry is near 1, Vzz's sign and axis say little."]}, "run_times": {"this_property": ["r²SCAN+rVV10 single point with electric field gradients (10 atoms, 128 k-points): 37 s on 4 vCPUs (Intel Xeon).", "r²SCAN+rVV10 single point (10 atoms, 128 k-points): 44 s on 4 vCPUs (Intel Xeon).", "Together these used 5.4 vCPU-minutes."]}}